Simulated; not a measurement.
{"formula": "Cr3GeC", "space_group": "Cmcm", "property": "relaxed structure and formation energy", "method": {"name": "r²SCAN", "program": "dft", "known_error": "On magnetic metals in our tests, it missed measured formation enthalpies by 0.08 eV per atom and volumes by 2% on average."}, "notes": ["A learned potential took the relaxation's first steps, and DFT finished it. No distortion of lower symmetry was looked for, except any that an order of spins or orbitals brings, so the crystal may be unstable against one.", "The hull is built from a list of measured and predicted phases of these elements, in the same method. Most of those were relaxed by a learned potential and then loosely by DFT, which in a few left the potential's cell as it was.", "In our tests the cohesive energies of 22 transition metals missed by 0.4 eV per atom on average, and a compound carries its elements' errors in proportion.", "The states at the Fermi level are averaged over about 0.1 eV.", "A label such as Cr1 counts that element's sites, in the structure's order.", "r²SCAN puts the magnetic metals Cr, Fe and Co too low in energy beside many of their compounds, so one that has been made can seem unstable, most of all where that element is among its competing phases. In our tests, the formation energies of CoSb, Co₂P, Zr₂Co, HfCo₂, FeGe, FeSi and Cr₃Si lay about 0.1 to 0.2 eV per atom above measured ones, but those of Pt's alloys with Cr or Fe (CrPt₃, FePt, FePt₃ and Fe₃Pt) lay about as far below.", "r²SCAN can give a metal moments that are too large, or that the real one lacks, and can choose the wrong order."], "structure": {"cell": {"a": 2.879, "b": 10.411, "c": 7.876}, "sites": [["Cr", "4c", 0, 0.0318, 0.25], ["Cr", "8f", 0, 0.3734, 0.0465], ["Ge", "4c", 0, 0.739, 0.25], ["C", "4a", 0, 0, 0]], "relaxed_in": "r²SCAN", "before_relaxation": {"source": "a calculated one from the Materials Project", "space_group": "Cmcm", "cell": {"a": 2.868, "b": 10.291, "c": 7.648}, "sites": [["Cr", "4c", 0, 0.0309, 0.25], ["Cr", "8f", 0, 0.3744, 0.0443], ["Ge", "4c", 0, 0.7398, 0.25], ["C", "4a", 0, 0, 0]]}}, "values": {"formation_energy_eV_per_atom": -0.04, "energy_above_hull_meV_per_atom": 0, "cohesive_energy_eV_per_atom": 4.43, "band_gap_eV": 0.0, "states_at_fermi_level_per_eV_per_atom": 0.45, "unenhanced_sommerfeld_coefficient_mJ_per_K2_per_mol_of_atoms": 1.06, "density_g_per_cm3": 6.77, "volume_Å3_per_atom": 11.8, "magnetic_order": "antiferromagnetic", "kind_of_order_is_decided_in_this_method": true, "net_moment_μB_per_formula_unit": 0.0, "dimensions_of_bonding": 3, "is_polar": false, "nearest_neighbours_Å": {"Cr–C": 1.99, "Cr–Ge": 2.57}, "neighbours": {"Cr1": "2 C at 2.00 Å (161° apart), 3 Ge (2 at 2.59 and 1 at 3.05 Å) and 10 Cr (4 at 2.71, 2 at 2.88 and 4 at 2.92 Å)", "Cr2": "2 C at 1.99 Å (93° apart), 3 Ge (2 at 2.57 and 1 at 2.61 Å) and 9 Cr at 2.71 to 3.03 Å", "Ge": "9 Cr (8 at 2.57 to 2.61 and 1 at 3.05 Å) and 2 Ge at 2.88 Å", "C": "6 Cr (4 at 1.99 and 2 at 2.00 Å) [CCr₆ octahedron, angles 86 to 94°]"}, "lowest_mixture_of_other_formulas": [{"formula": "Cr2GeC", "space_group": "P6_3/mmc", "share_of_atoms": 0.8, "formation_energy_eV_per_atom": -0.043, "structure_is_from": "the Materials Project"}, {"formula": "Cr", "share_of_atoms": 0.2}], "energy_above_that_mixture_meV_per_atom": -6}, "notes_on_the_results": {"notes": ["The formation energy is relative to antiferromagnetic bcc Cr, diamond Ge and graphite.", "Another structure of this formula, one built by analogy in space group I4/mcm, lies 47 meV per atom above the crystal."]}, "run_times": {"relaxation_and_ground_state": ["r²SCAN single point, 11 runs (10 atoms): from 17 s (432 k-points, light settings) to 4.7 min (96 k-points, spin-polarised) on 4 vCPUs, summing to 20 min.", "r²SCAN single point, 32 runs (spin-polarised): from 9 s to 3.6 min (both of those: 10 atoms, 432 k-points, light settings) on 16 vCPUs, summing to 35 min.", "r²SCAN relaxation, 8 runs (spin-polarised): from 2.0 min (20 atoms, 168 k-points, 7 steps) to 15 min (10 atoms, 288 k-points, 12 steps) on 16 vCPUs, summing to 38 min.", "r²SCAN single point, with its SCF unconverged, 3 runs (10 atoms, 432 k-points, spin-polarised, light settings): 5.4 to 9.1 min each on 4 vCPUs (Intel Xeon), summing to 23 min.", "r²SCAN relaxation, with its SCF unconverged (10 atoms, 288 k-points, spin-polarised): 1.8 min on 16 vCPUs (Intel Xeon).", "r²SCAN single point with band energies (20 atoms, 390 k-points, bands at 198 k-points, spin-polarised): 2.0 min on 16 vCPUs (Intel Xeon).", "Together these used 23 vCPU-hours."]}}